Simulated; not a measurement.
{"formula": "Gd2H2ICl3", "space_group": "P3m1", "property": "magnetic ground state among collinear orders", "method": {"name": "r²SCAN+rVV10", "program": "dft", "known_error": "On compounds whose moments are Gd's in our tests, it told rightly whether a magnet has a net moment or is an antiferromagnet in 74 of 88, and gave a net moment to 14 of the 68 antiferromagnets. Its competing phases and elements may have used any of our builds. Put on one zero, their energies agreed within 0.13 meV per atom in nine of ten, but about one magnetic run in fifty ended in another state."}, "notes": ["The moments are spins alone, and a site's is that within a sphere whose radius is about 0.4 of its atom's shortest bond.", "A label such as Gd1 counts that element's sites, in the structure's order.", "The values with spin–orbit coupling rest on a further run, with no atom moved and the spins started along c. All the others leave it out.", "The gap of a halide in r²SCAN+rVV10 is typically 25 to 35% too narrow, by our tests.", "With spin–orbit coupling a gap in r²SCAN+rVV10 is usually too narrow, so it needn't be nearer the real one than the gap without.", "The nearest spins form triangles, whose three spins can't all be opposed. So a non-collinear order, which this search leaves out, may be lower."], "caution": "Some of these results are doubtful; see the notes after them.", "structure": {"cell": {"a": 3.849, "c": 13.543}, "sites": [["Gd", "1a", 0, 0, 0], ["Gd", "1a", 0, 0, 0.4702], ["H", "1b", "1/3", "2/3", 0.4705], ["H", "1c", "2/3", "1/3", 0.9957], ["I", "1b", "1/3", "2/3", 0.8384], ["Cl", "1b", "1/3", "2/3", 0.1267], ["Cl", "1c", "2/3", "1/3", 0.3422], ["Cl", "1c", "2/3", "1/3", 0.5987]], "relaxed_in": "r²SCAN+rVV10", "starting_structure": "a calculated one from the Open Quantum Materials Database"}, "values": {"magnetic_order": "antiferromagnetic", "kind_of_order_is_decided_in_this_method": true, "net_moment_μB_per_formula_unit": 0.0, "site_moments_μB": {"Gd1": [6.85, -6.85], "Gd2": [6.85, -6.85]}, "with_spin_orbit": {"sizes_of_spin_moments_μB": {"Gd": 6.82}}, "without_it_on_the_same_k_points": {"sizes_of_spin_moments_μB": {"Gd": 6.85}}, "list_of_orders": [{"order": "the ground state's order (spins opposed in 2/3 of the Gd1–Gd1 pairs at 3.85 Å, 2/3 of the Gd2–Gd2 pairs at 3.85 Å, none of the Gd1–Gd2 pairs at 6.37 Å and none at 7.18 Å)", "energy_meV_per_magnetic_atom": -3.3}, {"order": "spins opposed in 2/3 of the Gd1–Gd1 pairs at 3.85 Å, 2/3 of the Gd2–Gd2 pairs at 3.85 Å, all of the Gd1–Gd2 pairs at 6.37 Å and none at 7.18 Å", "energy_meV_per_magnetic_atom": -3.3}, {"order": "spins opposed in 2/3 of the Gd1–Gd1 pairs at 3.85 Å, 2/3 of the Gd2–Gd2 pairs at 3.85 Å, none of the Gd1–Gd2 pairs at 6.37 Å and all at 7.18 Å", "energy_meV_per_magnetic_atom": -3.3}, {"order": "parallel spins", "energy_meV_per_magnetic_atom": 0}]}, "ground_state": {"method": "r²SCAN+rVV10", "program": "dft", "energy_above_hull_meV_per_atom": 10}, "notes_on_the_results": {"notes": ["By their coarse meshes of k-points, the list's energies can be several meV off.", "Spins are opposed in 2/3 of the Gd1–Gd1 pairs at 3.85 Å and in 2/3 of the Gd2–Gd2 pairs at 3.85 Å. The spins form alternating (100) layers, 3.3 Å apart.", "This is the lowest state found from ten collinear starts. The list's distances and energies, per Gd, are from rougher runs with fewer k-points, on the structure relaxed from parallel spins. With the full k-points, and relaxed only where that promised a gain, this state lies 3.3 meV per Gd below parallel spins. Relaxing this order promised next to no gain, so its structure is the one to which the parallel start relaxed. The list leaves out further states, from −3.3 up."]}}